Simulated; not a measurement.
{"formula": "TaFeIr2", "space_group": "P4/mmm", "property": "orbital make-up of the electronic states", "method": {"name": "r²SCAN, with Löwdin's projections of the states", "program": "our DFT code", "known_error": "In our tests on 61 crystals, our DFT code and VASP agreed within 0.05 eV on a centre and 1 point on a share nine times in ten, but another choice of orbitals often changes a share by 10 to 60% of itself, and typically moves a centre by 0.1 eV, or by 0.3 for an early metal's d and 0.7 for a metal's p."}, "notes": ["Our DFT code projects the states on free atoms' orbitals, made orthogonal by Löwdin's method, and our own script averages over energy, so counts and shares are approximate.", "A shell's centre is the mean energy of the middle 80% of its filled states, over all its element's atoms, and its marks are the means around their 10% and 90% points. Its count includes its share of the bonds, so a formally empty shell has one too.", "Energies are from the Fermi level, and states are counted down to −12 eV, or −17 for Ta 5d. A shell may have gaps between its marks, so its centre is a mean and needn't be a level. Weight in a distant band can pull a mark far out, and the centre too.", "Densities of states are of both spins, and are converged to about 5%, except beside narrow peaks and in dips. Those at the Fermi level are averaged over about 0.1 eV, so beside a steep edge they take in its tail.", "The rest of the states lies in shells that aren't named, such as most elements' outer s, or in no orbital, as between the atoms. Most metals' empty p shells aren't projected on, so their neighbours' counts and shares take in part of that weight.", "These states are calculated without spin–orbit coupling, which would split Ir 5d and Ta 5d.", "The remaining notes are on the crystal's structure and ground state.", "r²SCAN puts the magnetic metals Cr, Fe and Co too low in energy beside many of their compounds, so one that has been made can seem unstable, most of all where that element is among its competing phases.", "r²SCAN can give a metal moments that are too large, or that the real one lacks, and can choose the wrong order."], "values": {"filled_shells": {"Ta 5d": {"electrons_per_atom": 3.9, "centre_eV": -3.84, "lower_mark_eV": -6.3, "upper_mark_eV": -1.1}, "Fe 3d": {"electrons_per_atom": 6.6, "centre_eV": -2.92, "lower_mark_eV": -5.3, "upper_mark_eV": -0.8}, "Ir 5d": {"electrons_per_atom": 8.0, "centre_eV": -3.64, "lower_mark_eV": -6.0, "upper_mark_eV": -1.2}}, "states_at_the_fermi_level_per_eV_per_atom": 0.38, "mean_states_per_eV_per_atom_in_ranges_from_the_fermi_level": {"−1.5 to 0 eV": 0.77, "−0.3 to 0 eV": 0.44, "0 to 0.3 eV": 0.39, "0 to 1.5 eV": 0.64}, "shares_at_the_fermi_level_percent": {"Ir 5d": 38, "Fe 3d": 28, "Ta 5d": 21, "the rest": 13}, "states_at_the_fermi_level_per_eV_per_atom_of_its_element": {"Ta 5d": 0.31, "Fe 3d": 0.43, "Ir 5d": 0.29}}, "structure": {"cell": {"a": 3.955, "c": 3.686}, "sites": [["Ta", "1a", 0, 0, 0], ["Fe", "1c", 0.5, 0.5, 0], ["Ir", "2e", 0, 0.5, 0.5]], "relaxed_in": "r²SCAN", "starting_structure": "a calculated one from the Alexandria database"}, "ground_state": {"method": "r²SCAN", "program": "our DFT code", "energy_above_hull_meV_per_atom": 18, "magnetic_order": "antiferromagnetic"}, "notes_on_the_results": {"notes": ["Within 1.5 eV of the Fermi level the density of states, per eV and atom and averaged over about 0.1 eV, is highest (1.07) at −1.35 eV. Within 1.5 eV of the Fermi level it is lowest (0.38) at the Fermi level."]}, "run_times": {"this_property": ["Our DFT code, r²SCAN single point with density of states (8 atoms, 490 k-points, 2,592-point k-mesh for the density of states, spin-polarised): 28 s on 16 vCPUs (AMD EPYC)."]}}